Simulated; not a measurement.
{"formula": "CaZn3O4", "space_group": "Cm", "property": "point defect", "of": {"defect": "Al on Zn's site", "site": ["Zn", "2a", 0.5006, 0, 0.4877]}, "method": {"name": "r²SCAN supercell at one k-point, searched from several starting structures in PBEsol, corrected for its size, and set against HSE06's band edges", "program": "VASP 6.6.1, with our DFT code for the band edges and the permittivity, and pydefect 0.10.1 for the correction"}, "notes": ["Charges from +1 to −1 were calculated, in a supercell of 72 atoms whose images lie 10.1 Å apart. There, at one mean-value k-point, away from Γ, VASP relaxed twelve defect structures with PBEsol, and then, with r²SCAN, the best at each charge that the defect held. A relaxation stops, often at its first step in the second functional, once it is predicted to gain under 4 meV more in the first or 8 meV in the second, and that gain is counted. One that runs out of steps may have up to 50 meV left. The size correction (after Kumagai and Oba) uses a static permittivity of 8.8 to 9.5 by axis. Of three sites it is on the one that is lowest at a charge of +1, by 0.12 and 0.22 eV in PBEsol. Its other charges were started only there, and on another site its levels may differ.", "The remaining notes are on the crystal's structure and ground state.", "The gap of an oxide of Zn, Cd, In or tetravalent Sn in r²SCAN is often half the real one."], "caution": "Some of these results are doubtful; see the notes after them.", "structure": {"cell": {"a": 12.103, "b": 3.374, "c": 5.784, "beta": 117.89}, "sites": [["Ca", "2a", 0, 0, 0], ["Zn", "2a", 0.2402, 0, 0.8913], ["Zn", "2a", 0.5006, 0, 0.4877], ["Zn", "2a", 0.7557, 0, 0.4133], ["O", "2a", 0.0552, 0, 0.6887], ["O", "2a", 0.3087, 0, 0.2922], ["O", "2a", 0.5742, 0, 0.2545], ["O", "2a", 0.7935, 0, 0.7895]], "relaxed_in": "r²SCAN", "starting_structure": "a calculated one from the Alexandria database"}, "values": {"host_band_gap_eV": 3.02, "stable_charges": [1, 0], "transition_levels": [{"charges": "+1/0", "above_valence_band_eV": 2.98, "below_conduction_band_eV": 0.04, "kind": "shallow donor"}], "formation_energy_with_fermi_level_at_valence_band_top_eV": {"+1": -2.72, "0": 0.26}, "formation_energy_with_fermi_level_in_mid_gap_eV": -1.21, "growth_for_these_energies": {"favours_the_defect": "most", "chemical_potentials_from_elements_at_0_K_eV": {"Al": -3.59, "Zn": 0.0}, "in_equilibrium_with": ["the phases into which the crystal would decompose, in its place", "elemental Zn", "solid ZnO from the Materials Project", "solid ZnAl₂O₄ from the Materials Project"]}}, "ground_state": {"method": "r²SCAN", "program": "our DFT code", "energy_above_hull_meV_per_atom": 100, "magnetic_order": "none"}, "notes_on_the_results": {"notes": ["Aligned by the mean electrostatic potential, HSE06's valence-band top lies 0.85 eV below r²SCAN's, and its conduction-band bottom 0.36 eV above r²SCAN's, whose gap is 1.81 eV with the supercell's settings. Unless it is said below, a deep level stays put while those edges move, so its depth changes by that edge's shift.", "The level (+1/0) is shallow: no deeper state of its electron was found by a search that began in PBEsol, and a hydrogen-like model with a calculated band mass of 0.26 free-electron masses binds it by roughly 0.043 eV.", "At a charge of +1, it has 4 O at 1.75 to 1.83 Å, where Zn had 4 O at 1.93 to 2.05 Å.", "These energies put the crystal 100 meV per atom above its competing phases of other formulas, so it is taken as level with them, which narrows the chemical potentials' range or fixes them.", "At a charge of −1 the extra electrons spread widely from each of the search's usual starting structures that settled in PBEsol, whose conduction band lies too low. So four distorted starting structures were relaxed again at a k-point where that band lies 0.95 eV higher. None gave a settled structure with those electrons localised in the gap. A DX centre isn't ruled out.", "O₂ is taken as no richer than at 1000 K and 1 bar, and all else is at 0 K. With the Fermi level less than 2.72 eV above the valence-band top its energy is below zero, so it would form until it had pushed the Fermi level back. No growth is in equilibrium with so unstable a crystal. Its own atoms' chemical potentials are on average 0.10 eV higher than those that are used, and one element's may be many times that, which would shift the formation energies, but not the levels.", "Only the nearest neighbours are listed, so longer bonds may be left out. HSE06 often makes so wide a gap too narrow, by a few tenths of an eV or, in the widest, by over 2 eV, so levels may lie further from one edge or both than is given, and one just inside the true gap may be missed. The edges' error also passes into the formation energies of charged states, and of those with a shallow or localised carrier.", "The remaining notes are on the crystal's structure and ground state.", "Learned potentials relaxed some other structures of this formula and put them higher, and DFT didn't calculate them, so one may still be lower."], "on_the_method": {"known_error": "Twenty donors' levels were 0.15 eV from measured ones on average, but the seven deeper than 0.1 eV were 0.4 off and the worst 1.4; formation energies were 0.5 eV off for Schottky and Frenkel pairs, nearly all in halides, and a like calculation of neutral oxygen vacancies was 0.8 eV off."}}, "run_times": {"this_property": ["Our DFT code, r²SCAN single point (8 atoms, 96 k-points): 8 s on 4 vCPUs (AMD EPYC).", "Our DFT code, HSE06 single point with band energies (8 atoms, 108 k-points, bands at 1 k-point): 39 s on 16 vCPUs (AMD EPYC).", "Our DFT code, r²SCAN single point with band energies (8 atoms, 225 k-points, bands at 4 k-points): 11 s on 4 vCPUs (AMD EPYC).", "Our DFT code, r²SCAN DFPT Γ-point phonons, permittivity and Born charges with their ground state (8 atoms, 135 k-points, further k-points of its own for the field's response): 37 s on 16 vCPUs (AMD EPYC).", "pydefect, finite-size charge corrections, 11 runs: 2 to 3 s each on 4 vCPUs (Intel Xeon), summing to 24 s.", "Its runs, timed or not, include those on the perfect crystal, and any on an element, but not those behind its hull of competing phases."]}}